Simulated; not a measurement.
{"formula": "C10H13NaO9", "space_group": "P-1", "property": "effective masses", "method": {"name": "r²SCAN+rVV10 without spin–orbit coupling or phonons, as the bare bands' conductivity masses, averaged over each edge's carriers at 300 K", "program": "The DFT code and BoltzTraP2 26.3.1"}, "notes": ["A carrier's mass is the harmonic mean over directions.", "The distance to the next band is the least at one k-point, among the states within 0.1 eV of the edge.", "A density-of-states mass gives the effective density of states at 300 K, and can lie under the conductivity mass where a band isn't parabolic.", "Values are capped at 50 mₑ. A heavier mass is only rough, and the interpolation's noise can make it far too light.", "Coordinates of k are in the reciprocal axes of the conventional cell.", "The remaining notes are on the crystal's structure and ground state.", "The gap in r²SCAN+rVV10 is typically 20 to 30% too narrow, by our tests."], "caution": "Some of these results are doubtful; see the notes after them.", "values": {"electron_mass_mₑ": 32, "electron_masses_by_direction_mₑ": {"at 20° from c": 22, "at 19° from [1−10]": 28, "at 28° from the normal to the ac plane": "over 50"}, "electron_density_of_states_mass_mₑ": 13, "effective_density_of_conduction_states_at_300_K_per_cm3": 1.2e+21, "conduction_bottom_at": "near k = (0.08, −0.4, 0.14)", "distance_to_the_next_conduction_band_eV": 0.0, "hole_mass_mₑ": 9.6, "hole_masses_by_direction_mₑ": {"at 18° from [1−10]": 3.6, "at 17° from [110]": 32, "at 2° from the normal to the ab plane": "over 50"}, "hole_density_of_states_mass_mₑ": 9.8, "effective_density_of_valence_states_at_300_K_per_cm3": 7.8e+20, "valence_top_at": "Γ", "distance_to_the_next_valence_band_eV": 0.0}, "structure": {"cell": {"a": 5.141, "b": 9.754, "c": 13.147, "alpha": 112.18, "beta": 96.4, "gamma": 103.27}, "sites": [["Na", "2i", 0.1623, 0.3756, 0.4792], ["H", "2i", 0.0852, 0.2315, 0.891], ["H", "2i", 0.1315, 0.8566, 0.4708], ["H", "2i", 0.1261, 0.1885, 0.628], ["H", "2i", 0.0829, 0.3429, 0.1043], ["H", "2i", 0.1111, 0.6515, 0.327], ["H", "2i", 0.1716, 0.6796, 0.1432], ["H", "2i", 0.1744, 0.8286, 0.8], ["H", "2i", 0.2626, 0.9313, 0.0487], ["H", "2i", 0.2999, 0.572, 0.9011], ["H", "2i", 0.2896, 0.2088, 0.0697], ["H", "2i", 0.5219, 0.8453, 0.0856], ["H", "2i", 0.4467, 0.12, 0.399], ["H", "2i", 0.4964, 0.5647, 0.1345], ["C", "2i", 0.1282, 0.7761, 0.1308], ["C", "2i", 0.1621, 0.0595, 0.2526], ["C", "2i", 0.2832, 0.3264, 0.1119], ["C", "2i", 0.3348, 0.6541, 0.7326], ["C", "2i", 0.3035, 0.936, 0.2191], ["C", "2i", 0.3317, 0.8723, 0.0965], ["C", "2i", 0.3528, 0.5245, 0.3136], ["C", "2i", 0.4736, 0.061, 0.6965], ["C", "2i", 0.4779, 0.545, 0.8716], ["C", "2i", 0.468, 0.4178, 0.23], ["O", "2i", -0.0191, 0.0571, 0.1798], ["O", "2i", 0.0098, 0.2298, 0.5892], ["O", "2i", 0.2018, 0.6043, 0.6359], ["O", "2i", 0.1767, 0.5741, 0.2668], ["O", "2i", 0.2376, 0.1616, 0.3541], ["O", "2i", 0.3143, 0.7738, 0.8168], ["O", "2i", 0.3522, 0.1598, 0.7187], ["O", "2i", 0.4147, 0.9457, 0.5961], ["O", "2i", 0.4059, 0.5614, 0.4153]], "relaxed_in": "r²SCAN+rVV10", "starting_structure": "a measured one from the Crystallography Open Database"}, "ground_state": {"method": "r²SCAN+rVV10", "program": "dft", "energy_above_hull_meV_per_atom": 167, "magnetic_order": "none"}, "notes_on_the_results": {"notes": ["Electrons, whose edge lies at a point near k = (0.08, −0.4, 0.14): 22.3 mₑ at 20° from c, 27.9 at 19° from [1−10] and 74 at 28° from the normal to the ac plane, with a harmonic mean of 31.9. Their density-of-states mass, with all bands and valleys, is 13.5 mₑ. At the edge's own wavevector, the next band lies 0.14 eV higher. Among the states within 0.1 eV of the edge, that vertical distance falls to zero.", "Holes, whose edge lies at Γ: 3.61 mₑ at 18° from [1−10], 32.5 at 17° from [110] and 210 at 2° from the normal to the ab plane, with a harmonic mean of 9.59. Their density-of-states mass, with all bands and valleys, is 9.85 mₑ. At the edge's own wavevector, the next band lies 0.04 eV lower. Among the states within 0.1 eV of the edge, that vertical distance falls to zero.", "A check of the slopes at some points suggests that the interpolation makes the electrons about 9% too heavy.", "The remaining notes are on the crystal's structure and ground state.", "The crystal's relaxation moved far from the starting structure.", "Its volume ends 7% smaller than in the measured structure from which it began. The calculation leaves out thermal and zero-point expansion."], "on_the_method": {"known_error": "We have no test on bands as narrow as its electrons' and holes', whose masses depend strongly on the functional, and whose real carriers often hop as small polarons."}}, "run_times": {"this_property": ["r²SCAN+rVV10 single point with band energies, 5 runs (66 atoms, 24 k-points): from 10 s (bands at 1 k-point) to 72 s (bands at 320 k-points) on 16 vCPUs (AMD EPYC), summing to 3.4 min.", "BoltzTraP2, band interpolation and Boltzmann transport (66 atoms, 12 bands, 134 irreducible k-points): 4 s on 4 vCPUs (AMD EPYC).", "Together these used 54 vCPU-minutes."]}}